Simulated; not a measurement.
{"formula": "Li2PbPuBr8", "space_group": "P-1", "property": "Bader charges", "method": {"name": "r²SCAN+U (U = 1 eV on Pu), with Bader's analysis of the density", "program": "our DFT code", "known_error": "In our tests on over 100 crystals, our DFT code's and VASP's mean charges of an element differed by 0.01 e in the median, and by about 0.3 e at most, in perchlorates, where our DFT code's match a calculation with all the electrons."}, "notes": ["Sites are numbered by element in the order of the structure's list, and are given only where an element's atoms differ by 0.05 e or more.", "A Bader charge is not an oxidation state: in a salt it's usually smaller, and in an alloy it also counts how the atoms share the space.", "Our own script averages the atoms' charges, and gives any maximum of the density on a bond between two like atoms of a non-metal or metalloid to those atoms.", "The values leave out spin–orbit coupling.", "The remaining notes are on the crystal's structure and ground state.", "r²SCAN+U can choose the wrong magnetic order, or give one to a crystal that really has none."], "caution": "The crystal's structure or ground state is in some doubt; see the notes after the results.", "structure": {"cell": {"a": 6.839, "b": 7.105, "c": 8.719, "alpha": 72.56, "beta": 89.75, "gamma": 78.54}, "sites": [["Li", "2i", 0.4571, 0.3589, 0.1758], ["Pb", "1a", 0, 0, 0], ["Pu", "1b", 0, 0, 0.5], ["Br", "2i", 0.1015, 0.2582, 0.2076], ["Br", "2i", 0.1203, 0.2322, 0.6704], ["Br", "2i", 0.37, 0.7525, 0.5448], ["Br", "2i", 0.408, 0.736, 0.0633]], "relaxed_in": "r²SCAN+U (U = 1 eV on Pu)", "starting_structure": "a calculated one from the Alexandria database"}, "values": {"mean_charges_e": {"Li": 0.9, "Pb": 1.23, "Pu": 2.1, "Br": -0.64}, "charges_of_unlike_sites_e": {"Br1": -0.64, "Br2": -0.55, "Br3": -0.61, "Br4": -0.77}, "mean_basin_volumes_Å3": {"Li": 4.0, "Pb": 26.0, "Pu": 19.4, "Br": 42.1}}, "ground_state": {"method": "r²SCAN+U", "program": "our DFT code", "energy_above_hull_meV_per_atom": 33, "magnetic_order": "ferromagnetic", "kind_of_order_is_decided_in_this_method": false}, "notes_on_the_results": {"notes": ["The remaining notes are on the crystal's structure and ground state.", "The ground state's moments on plutonium are the spins alone, without the orbital moments that spin–orbit coupling brings. The real moments on plutonium, and their order, may be quite different, or they may vanish.", "The magnetic order is undecided, since the lowest states are too close to rank with confidence."]}, "run_times": {"this_property": ["Our DFT code, r²SCAN+U single point with Bader charges (12 atoms, 120 k-points, spin-polarised): 74 s on 16 vCPUs (Intel Xeon)."]}}